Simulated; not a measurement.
{"formula": "Cu2NiTi3(PO4)6", "space_group": "P1", "property": "magnetic ground state among collinear orders", "method": {"name": "r²SCAN+U (U = 3 eV on Cu, 2.4 eV on Ni and 1.4 eV on Ti)", "program": "dft", "known_error": "On oxides and halides with a U in our tests, it told rightly whether a magnet has a net moment or is an antiferromagnet in 158 of 184, missed measured ordered moments by 0.3 μB on average, and gave an order to 10 of 11 that really have none. Its competing phases and elements may have used any of our builds. Put on one zero, their energies agreed within 0.13 meV per atom in nine of ten, but about one magnetic run in fifty ended in another state."}, "notes": ["The moments are spins alone, and a site's is that within a sphere whose radius is about 0.4 of its atom's shortest bond.", "A label such as Cu1 counts that element's sites, in the structure's order.", "In our tests on ten oxides and oxychlorides of divalent Cu, the gap in r²SCAN with a U missed measured ones by 0.4 eV on average, and was from 1.0 too narrow to 0.4 too wide.", "Where Cu is beyond divalent, the gap and the moments can be false: r²SCAN with a U gave both to LaCuO₃, whose films are paramagnetic metals (Wang et al., arXiv:2504.07369, 2025).", "With a U, an order of the d orbitals can distort a crystal far more than it really does."], "caution": "Some of these results are doubtful; see the notes after them.", "structure": {"cell": {"a": 8.256, "b": 8.515, "c": 8.519, "alpha": 60.48, "beta": 61.14, "gamma": 61.11}, "sites": [["Cu", "1a", 0, 0, 0], ["Cu", "1a", 0.5003, 0.4953, 0.5093], ["Ni", "1a", 0.861, 0.8615, 0.8643], ["Ti", "1a", 0.1389, 0.1511, 0.1454], ["Ti", "1a", 0.3564, 0.3604, 0.3568], ["Ti", "1a", 0.6418, 0.653, 0.6494], ["P", "1a", 0.0547, 0.4714, 0.7527], ["P", "1a", 0.2502, 0.9609, 0.5476], ["P", "1a", 0.4478, 0.7615, 0.0416], ["P", "1a", 0.5521, 0.253, 0.9643], ["P", "1a", 0.7533, 0.0508, 0.462], ["P", "1a", 0.9446, 0.5412, 0.2587], ["O", "1a", 0.0322, 0.6221, 0.8084], ["O", "1a", 0.0589, 0.2755, 0.9129], ["O", "1a", 0.0944, 0.9574, 0.7396], ["O", "1a", 0.1033, 0.4733, 0.3444], ["O", "1a", 0.1849, 0.0092, 0.383], ["O", "1a", 0.2474, 0.927, 0.0457], ["O", "1a", 0.2566, 0.4396, 0.5895], ["O", "1a", 0.3344, 0.1154, 0.4882], ["O", "1a", 0.3855, 0.1877, 0.0101], ["O", "1a", 0.4106, 0.7632, 0.5617], ["O", "1a", 0.413, 0.6018, 0.2366], ["O", "1a", 0.4938, 0.6965, 0.8795], ["O", "1a", 0.495, 0.3315, 0.118], ["O", "1a", 0.5647, 0.4137, 0.7697], ["O", "1a", 0.5939, 0.2511, 0.4284], ["O", "1a", 0.6051, 0.8197, 0.0132], ["O", "1a", 0.684, 0.8891, 0.507], ["O", "1a", 0.7439, 0.5536, 0.4215], ["O", "1a", 0.7466, 0.0927, 0.9628], ["O", "1a", 0.8132, 0.0192, 0.616], ["O", "1a", 0.8876, 0.522, 0.6833], ["O", "1a", 0.9132, 0.0602, 0.2631], ["O", "1a", 0.9464, 0.7321, 0.1047], ["O", "1a", 0.986, 0.3838, 0.1917]], "relaxed_in": "r²SCAN+U (U = 3 eV on Cu, 2.4 eV on Ni and 1.4 eV on Ti)", "starting_structure": "a calculated one from the Materials Project"}, "values": {"magnetic_order": "antiferromagnetic", "kind_of_order_is_decided_in_this_method": true, "net_moment_μB_per_formula_unit": 0.0, "site_moments_μB": {"Cu1": [0.79, -0.79], "Cu2": [0.77, -0.77], "Ni": [1.73, -1.73], "O6": [0.04, -0.04], "O18": [0.04, -0.04], "O7": [0.04, -0.04], "O19": [0.06, -0.06], "O3": [0.04, -0.04]}, "list_of_orders": [{"order": "the ground state's order (spins opposed in none of the Cu1–Ni pairs at 2.82 Å, all of the Cu2–Ni pairs at 4.92 Å, all at 4.97 Å, all at 5.01 Å, all of the Cu1–Cu2 pairs at 5.89 Å and none at 5.93 Å)", "energy_meV_per_magnetic_atom": -2.4}, {"order": "spins opposed in none of the Cu1–Ni pairs at 2.82 Å, none of the Cu2–Ni pairs at 4.92 Å, none at 4.97 Å, none at 5.01 Å, none of the Cu1–Cu2 pairs at 5.89 Å and all at 5.93 Å", "energy_meV_per_magnetic_atom": -2.2}, {"order": "spins opposed in none of the Cu1–Ni pairs at 2.82 Å, none of the Cu2–Ni pairs at 4.92 Å, all at 4.97 Å, all at 5.01 Å, none of the Cu1–Cu2 pairs at 5.89 Å and all at 5.93 Å", "energy_meV_per_magnetic_atom": -2.1}, {"order": "Cu opposed to Ni (spins opposed in all of the Cu1–Ni pairs at 2.82 Å, all of the Cu2–Ni pairs at 4.92 Å, all at 4.97 Å, all at 5.01 Å, none of the Cu1–Cu2 pairs at 5.89 Å and none at 5.93 Å)", "energy_meV_per_magnetic_atom": -1.4}, {"order": "parallel spins", "energy_meV_per_magnetic_atom": 0}]}, "ground_state": {"method": "r²SCAN+U", "program": "dft", "energy_above_hull_meV_per_atom": 41}, "notes_on_the_results": {"notes": ["By their coarse meshes of k-points, the list's energies can be several meV off.", "The crystal's relaxation began in space group R3 with 36 atoms in the primitive cell, and didn't keep that symmetry.", "Spins are parallel out to 2.82 Å, and opposed in all of the Cu2–Ni pairs at 4.92 Å and in all at 4.97 Å. The spins form (1 1 −1) layers 1.6 to 2.0 Å apart, two up and two down.", "This is the lowest state found from 34 collinear starts. The list's distances and energies, per Cu or Ni atom, are from rougher runs with fewer k-points, on the structure relaxed from parallel spins. With the full k-points, and relaxed only where that promised a gain, this state lies 2.4 meV per Cu or Ni atom below parallel spins. Relaxing this order promised next to no gain, so its structure is the one to which the parallel start relaxed. The list leaves out further states, from −2.1 up.", "The electrons with a U may settle in several states, and this is the lowest that a search found in this cell. The orbitals with a U have less symmetry than the starting structure, and the atoms were free to follow. A run that starts from free atoms' orbitals, with high parallel spins, ends instead in a metal. That lies 22 meV per atom above the lowest state that a search of the orbitals finds, with both on a starting guess that a learned potential had relaxed and DFT hadn't."]}}